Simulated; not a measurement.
{"series": "HI* → H* + I* on IrAl(110)", "what_changes": "the layer that covers the face", "about": "These values are gathered from the members' own records, and the series may have further members that aren't given here. A pair of members is compared in the methods that have both. The methods disagree on it if two put it in opposite orders, each by more than any stated margin, and it's otherwise too close to tell if one is within that margin. Signs are counted likewise. A percentage is null where the mean size is within the margin. Agreement between methods doesn't show that they're right.", "quantities": [{"quantity": "the top above the free molecule, in eV", "methods_and_checks": ["Plane-wave PAW DFT. rev-vdW-DF2 made the structures and vibrations, from starts that learned potentials proposed, and r²SCAN+rVV10, optB88-vdW and RPBE are single points on those structures. optB88-vdW is close kin to rev-vdW-DF2, so their agreement shows little. RPBE has no dispersion, so it binds large fragments too weakly, to the slab and to each other. A star marks what is adsorbed. Energies are electronic, with no zero-point energy unless they say so. PET-MAD ran with D3 dispersion. A covered cell keeps its whole layer, and no barrier to getting through that is counted. Against 15 barriers of small molecules on Ru, Rh, Ir and NiAl, derived from measurements (three are those of functionals that match molecular beams, one of them RPBE), the mean absolute error was 0.41 eV (46% of the mean size) in rev-vdW-DF2, 0.50 (55%) in r²SCAN+rVV10, 0.35 (39%) in optB88-vdW and 0.16 (18%) in RPBE. On average rev-vdW-DF2 put the 7 from the gas 0.56 eV (77%) too low, the 5 splittings on the surface 0.29 eV (31%) too low and the 3 recombinations 0.28 eV (22%) too high. In rev-vdW-DF2, 29 differences between them of over 0.2 eV (0.87 on average) were 58% off, and 86% had the right sign. So rev-vdW-DF2 missed our pass mark (0.2 eV and 25%, with differences under 50% off and 85% right in sign). RPBE met it. Trends between faces are barely tested. No measured case had a halogen, a precursor or a large ligand, or was on Mo or a silicide. That check is of clean faces. Among spectators only two values were checked, water's binding among O on Ru and CO's barrier to burning among O on Rh (with 0.44 of a layer, against the measured 0.5), and the mean absolute error was 0.18 eV (20% of the mean size) in rev-vdW-DF2, 0.33 (37%) in r²SCAN+rVV10, 0.18 (21%) in optB88-vdW and 0.27 (30%) in RPBE. These are too few for a pass."], "members": [{"member": "none", "note": "The saddle's mode hardly changes the reacting I–H distance, so it's mainly another motion, such as a turn, a slide or an approach to the slab.", "rev-vdW-DF2": -0.61, "r²SCAN+rVV10": -0.74, "optB88-vdW": -0.57, "RPBE": -0.07}, {"member": "I*, 5 in the cell, or 4.9 a nm²", "note": "Its own record lists doubts.", "rev-vdW-DF2": -0.41, "r²SCAN+rVV10": -0.44, "optB88-vdW": -0.42, "RPBE": 0.4}], "agreement": {"margin": 0.05, "all methods but RPBE": {"on_each_member's_sign": {"agree": 2, "disagree": 0}, "on_each_pair's_order": {"agree": 1, "disagree": 0}}, "all methods": {"on_each_member's_sign": {"agree": 1, "disagree": 1}, "on_each_pair's_order": {"agree": 1, "disagree": 0}}, "r²SCAN+rVV10 against rev-vdW-DF2": {"on_each_member's_sign": {"agree": 2, "disagree": 0}, "on_each_pair's_order": {"agree": 1, "disagree": 0}, "mean_difference": -0.08, "mean_absolute_difference_as_percent_of_the_mean_size": 15.7, "mean_absolute_difference_in_changes_between_members_as_percent_of_their_mean_size": 50.0}, "optB88-vdW against rev-vdW-DF2": {"on_each_member's_sign": {"agree": 2, "disagree": 0}, "on_each_pair's_order": {"agree": 1, "disagree": 0}, "mean_difference": 0.015, "mean_absolute_difference_as_percent_of_the_mean_size": 4.9, "mean_absolute_difference_in_changes_between_members_as_percent_of_their_mean_size": 25.0}, "RPBE against rev-vdW-DF2": {"on_each_member's_sign": {"agree": 1, "disagree": 1}, "on_each_pair's_order": {"agree": 1, "disagree": 0}, "mean_difference": 0.675, "mean_absolute_difference_as_percent_of_the_mean_size": 132.4, "mean_absolute_difference_in_changes_between_members_as_percent_of_their_mean_size": 135.0}}}]}